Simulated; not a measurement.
{"formula": "Rb3UF8", "space_group": "I4/mmm", "property": "relaxed structure and formation energy", "method": {"name": "r²SCAN+U (U = 1 eV on uranium)", "program": "dft", "known_error": "On oxides and halides of Ce and uranium in our tests, it missed measured formation enthalpies by 0.04 eV per atom on average."}, "notes": ["A learned potential took the relaxation's first steps, and DFT finished it. No distortion of lower symmetry was looked for, except any that an order of spins or orbitals brings, so the crystal may be unstable against one.", "The values with spin–orbit coupling rest on a further run, with no atom moved and the spins started along c. All the others leave it out.", "The hull is built from a list of measured and predicted phases of these elements, in the same method. Most of those were relaxed by a learned potential and then loosely by DFT, which in a few left the potential's cell as it was.", "The energies of the metals with a U, and of O₂, F₂ and Cl₂, each have a shift that is fitted to measured formation enthalpies.", "In our tests on fluorides of Cr and Co, the method favoured the metal's higher valence by about 0.2 eV per metal atom, which bears on the energy above the hull.", "A label such as Rb1 counts that element's sites, in the structure's order.", "The formation energy is relative to bcc Rb, uranium's fitted energy and F₂'s fitted energy.", "Our list of phases has no other structure of this formula, so none was compared.", "The moments on uranium are the spins alone, without the orbital moment, which opposes the spin and is usually as large or larger. The real moments on uranium, and their order, may be quite different, or they may vanish.", "Uranium has no stable isotope, so this crystal is radioactive.", "The formation energy isn't corrected for spin–orbit coupling.", "In our tests on UO₂, CeO₂ and CeF₃, the gap in r²SCAN+U was about 1 to 3 eV too narrow (against the measured gaps in Chen and Kaltsoyannis, J. Phys. Chem. C 126, 11426, 2022; Lukens et al., Chemical Science, 2023; and Itoh et al., Journal of Luminescence, 2009).", "With spin–orbit coupling a gap in r²SCAN+U is usually too narrow, so it needn't be nearer the real one than the gap without.", "r²SCAN+U can choose the wrong magnetic order, or give one to a crystal that really has none."], "caution": "Some of these results are doubtful; see the notes after them.", "values": {"formation_energy_eV_per_atom": -3.461, "energy_above_hull_meV_per_atom": 0, "band_gap_eV": 1.7, "gap_is_direct": false, "least_direct_gap_eV": 1.72, "density_g_per_cm3": 4.65, "volume_Å3_per_atom": 19.25, "magnetic_order": "ferromagnetic", "kind_of_order_is_decided_in_this_method": false, "net_moment_μB_per_formula_unit": 1.0, "band_gap_with_spin_orbit_eV": 1.41, "dimensions_of_bonding": 3, "is_polar": false, "nearest_neighbours_Å": {"U–F": 2.2, "Rb–F": 2.83}, "neighbours": {"Rb1": "8 F at 2.86 Å [distorted RbF₈ cube]", "Rb2": "8 F at 2.83 Å [distorted RbF₈ cube]", "U": "8 F at 2.20 Å [UF₈ cube]", "F": "1 U at 2.20 Å and 3 Rb (2 at 2.83 and 1 at 2.86 Å)"}, "lowest_mixture_of_other_formulas": [{"formula": "Rb2UF7", "space_group": "C2/c", "share_of_atoms": 0.833, "formation_energy_eV_per_atom": -3.554, "structure_is_from": "Alexandria"}, {"formula": "RbF", "space_group": "Fm-3m", "share_of_atoms": 0.167, "formation_energy_eV_per_atom": -2.881, "structure_is_from": "the Materials Project"}], "energy_above_that_mixture_meV_per_atom": -19}, "structure": {"cell": {"a": 6.163, "c": 12.165}, "sites": [["Rb", "2a", 0, 0, 0], ["Rb", "4d", 0, 0.5, 0.25], ["U", "2b", 0, 0, 0.5], ["F", "16m", 0.2062, 0.2062, 0.3952]], "relaxed_in": "r²SCAN+U (U = 1 eV on uranium)", "before_relaxation": {"source": "a calculated one from the Alexandria database", "space_group": "I4/mmm", "cell": {"a": 6.25, "c": 12.294}, "sites": [["Rb", "2a", 0, 0, 0], ["Rb", "4d", 0, 0.5, 0.25], ["U", "2b", 0, 0, 0.5], ["F", "16m", 0.205, 0.205, 0.3957]]}}, "notes_on_the_results": {"notes": ["The lowest orders that were compared lie within 1 meV per magnetic atom of each other, so in this method the crystal would order only below about 10 K, if at all, unless other pairs of spins couple more strongly.", "The relaxed crystal is itself among the listed phases, one built by analogy with a form of Na₃UF₈.", "The magnetic order is undecided, since the lowest states are too close to rank with confidence.", "Occupations of the f shells' natural orbitals, out of 1 for each spin, with U = 1 eV on uranium: U, majority 0.99, 0.17, 0.12, 0.11 × 2, 0.08 × 2 and minority 0.17, 0.11, 0.10 × 2, 0.07 × 2, 0.06. These 5f orbitals are found without spin–orbit coupling, which would mix them, so the real states are combinations of them.", "The electrons with a U may settle in several states, and this is the lowest that a search found in this cell. The orbitals with a U have less symmetry than the starting structure, and the atoms were free to follow.", "The band gap is indirect, from Γ to the zone-boundary point k = (0.5, 0, 0.5). Both edges of the gap belong to the majority spin. The least direct gap within one spin lies at Γ. Here k is in the reciprocal axes of the conventional cell."]}, "run_times": {"relaxation_and_ground_state": ["The learned potential PET-OMat, first guess at the structure, which DFT may not use (12 atoms): 6 s on 4 vCPUs (Intel Xeon).", "r²SCAN+U single point, 13 runs: from 7 s (12 atoms, 3×3×3 k-mesh, spin-polarised, light settings) to 37 s (12 atoms, 36 k-points, spin-polarised) on 4 vCPUs, summing to 4.0 min.", "r²SCAN+U single point (24 atoms, 24 k-points, spin-polarised, light settings): 15 s on 16 vCPUs (Intel Xeon).", "r²SCAN+U search for the lowest filling of the orbitals, 2 runs (12 atoms, 16 k-points, spin-polarised, light settings): 6 s to 1.8 min each on 4 vCPUs (AMD EPYC).", "r²SCAN+U relaxation, 2 runs (12 atoms, 36 k-points, spin-polarised): 50 s (4 steps) and 62 s (5 steps) on 4 vCPUs (Intel Xeon).", "r²SCAN+U relaxation, 3 runs (spin-polarised, 2 steps): from 32 s (12 atoms, 6×6×6 k-mesh) to 62 s (24 atoms, 108 k-points) on 16 vCPUs (Intel Xeon), summing to 2.3 min.", "r²SCAN+U single point with band energies, 2 runs (12 atoms, 6×6×6 k-mesh, spin-polarised): 22 s (bands at 40 k-points) and 27 s (bands at 77 k-points) on 16 vCPUs (Intel Xeon).", "r²SCAN+U single point with band energies (12 atoms, 32 k-points, bands at 13 k-points, spin-polarised): 18 s on 4 vCPUs (Intel Xeon).", "r²SCAN+U+SOC single point with band energies, 2 runs (12 atoms, 32 k-points): 43 s (bands at 13 k-points) and 2.1 min (with a search for the band edges over many further k-points) on 16 vCPUs (Intel Xeon).", "Together these used 2.2 vCPU-hours."]}}